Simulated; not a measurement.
{"fragment": "AlH(CH3)2", "formula": "AlC2H7", "covered_by": "CH3*, 12 in the cell, or 8.6 a nm²", "face": "Al₃Ta(110)", "about": "Part of a network of reactions for the thermal atomic layer deposition of Al3Ta on itself. The slab was cut from the crystal at rev-vdW-DF2's lattice (a = 3.846, c = 8.550 Å), and is 8.1 Å thick, with its lowest 57% of atoms held and Al outermost. In rev-vdW-DF2 it had the lowest surface energy of 23 endings of 9 low-index faces that aren't polar, each in its smallest cell, at chemical potentials midway between those of the film's equilibria with its two neighbouring solids. In rev-vdW-DF2's tests of this slab with Cl, CO and an adatom, a finer k-mesh than the energies' moved an energy of adsorption by up to 0.01 eV (0.7%), a wider cell (where the site was the same) by 0.01 eV (0.6%), and more held layers by 0.04 eV (2.3%), where the percentages are of those energies' mean size.", "method": "Plane-wave PAW DFT in our DFT code. rev-vdW-DF2 made the structures and vibrations, from starts that learned potentials proposed, and r²SCAN+rVV10, optB88-vdW and RPBE are single points on those structures. optB88-vdW is close kin to rev-vdW-DF2, so their agreement shows little. RPBE has no dispersion, so it binds large fragments too weakly, to the slab and to each other. A star marks what is adsorbed. Energies are electronic, with no zero-point energy unless they say so. PET-MAD ran with D3 dispersion. The slab is Al66Ta18, with its lowest 48 atoms held, in a cell of 1.40 nm² by 27.5 Å, with a dipole correction. Its k-mesh is 2×2 shifted for structures and 3×3 for energies, which are extrapolated from a Gaussian smearing of 0.2 eV. Each energy had a search for lower electronic states. rev-vdW-DF2's also tested for a magnet, and the other methods have spin only where it found one. In a bond or a structure the slab's atoms are marked (s) and the layer's (l), and z is from the slab's highest atom under the layer alone. Atoms count as bonded within 1.22 times the sum of their covalent radii plus 0.1 Å, and hollows of different stacking aren't told apart. Wavenumbers are with the slab held still, so by the reduced mass the stretch of a bond to one of its atoms is too low, by up to about half where that atom is much the lighter. The layer is held still too, so the stretch of a heavy atom's bond to one of its light atoms can be several times too low. The layer's copies are spectators, and whatever the equation names is added to them. Every structure has that same count, which stay whole on the slab but are arranged anew, and its energy is taken against the layer alone, as its own search arranged it, which needn't be the lowest way. What is added can squeeze the spectators into the rest of a small cell, which can cost more than on a wide face at this coverage. Only a metal atom that is added, bare or in a complex, may bond to spectators, and not if one of its ligands is their like. Any other bond to one counts as another species, and so as another step. Whether such a layer would form, or last at a process's temperature, isn't tested here.", "the_layer_alone_in_rev-vdW-DF2": {"copies_by_their_bonds": {"C to 1 Al": 9, "C to 1 Al and 1 Ta; H to 1 Ta": 3}}, "known_errors": ["Against 9 binding energies of H, O and small molecules on Ru, Rh and Ir, derived from measurements, the mean absolute error was 0.33 eV (29% of the mean size) in rev-vdW-DF2, 0.49 (43%) in r²SCAN+rVV10, 0.33 (29%) in optB88-vdW and 0.29 (25%) in RPBE. In rev-vdW-DF2, all of them were too strong. RPBE's error is mostly that of NH₃ and two alkanes, which it binds too weakly or not at all. In rev-vdW-DF2, 7 differences between them of over 0.2 eV (0.61 on average) were 25% off, and 100% had the right sign. So rev-vdW-DF2 missed our pass mark (0.2 eV and 25%, with differences under 50% off and 85% right in sign). Trends between faces are barely tested. No measured case had a halogen, a precursor or a large ligand, or was on Mo or a compound.", "In all 26 whole reactions that were checked against tabulated enthalpies (of metal halides, carbonyls and RuO₄), all four methods put the way from the gaseous precursor to the film too far uphill, by a mean 1.6 to 1.9 eV a molecule (47% to 57% of the mean size). Their spread doesn't show this error, and how it's shared among the steps is unknown.", "That check is of clean faces. Among spectators only two values were checked, water's binding among O on Ru and CO's barrier to burning among O on Rh (with 0.44 of a layer, against the measured 0.5), and the mean absolute error was 0.18 eV (20% of the mean size) in rev-vdW-DF2, 0.33 (37%) in r²SCAN+rVV10, 0.18 (21%) in optB88-vdW and 0.27 (30%) in RPBE. These are too few for a pass.", "A lower arrangement may exist. A fragment that is no step's reactant has seldom had such a start.", "Of 161 random states and tops on covered faces, a search twice as long from another seed found one lower by over 0.1 eV for 29 (18%), by 1.12 eV at most, and only a higher one for 25. It found one for 1 of the 2 that had none.", "In 14 random cases with no spin in the narrower cells, VASP's r²SCAN+rVV10 gave the saddles' heights over their two ends within 0.008 eV of this program's on average (1.0% of their mean size), and 0.04 eV at worst."], "search": "The learned potential PET-MAD relaxed 56 starts, and then 64 changes to the lowest. The starts brought the free molecule down onto the layer or into a hole in it, or took its poses from the clean face, so a lower form may lie behind a barrier. Some were set aside, as it bonded to a spectator (15 starts); one of the slab's atoms left its site (8 starts); it broke up (1 start). Another learned potential relaxed the lowest again. DFT relaxed 5 of the proposed structures.", "reaction": "AlH(CH3)2(g) → AlH(CH3)2*", "its_energy_eV": {"covered": {"rev-vdW-DF2": -0.51, "r²SCAN+rVV10": -0.57, "optB88-vdW": -0.62, "RPBE": 0.03, "range": "0.65 eV, 150% of their mean size (0.11 eV without RPBE)", "signs": "too near zero to tell"}, "clean": {"rev-vdW-DF2": -1.7, "r²SCAN+rVV10": -1.96, "optB88-vdW": -1.65, "RPBE": -1.01}}, "rise_from_the_clean_face_eV": {"rev-vdW-DF2": 1.19, "r²SCAN+rVV10": 1.38, "optB88-vdW": 1.03, "RPBE": 1.04, "range": "0.35 eV, 30% of their mean size (0.35 eV without RPBE)", "signs": "agree"}, "in_rev-vdW-DF2": {"bonded": "it lies clear of the slab", "bonded_on_the_clean_face": "Al to 2 Al and 1 Ta; C to 1 Al; H to 1 Al", "bonds_to_the_slab_Å": "none, and the nearest contact is 4.43 Å", "own_bonds_Å": {"Al1–C2": 1.97, "Al1–C6": 1.97, "Al1–H10": 1.61}, "bader_charge_e": "not given, as its basins were doubtful", "work_function_eV": {"the_layer_alone": 4.65, "with_it": 4.94}, "wavenumbers_cm-1": "27 37 48 87 106 124 135 152 174 489 504 557 568 646 694 715 745 1183 1185 1399 1402 1406 1410 1788 2919 2920 2982 2983 2996 3000", "to_the_nearest_spectators_Å": ["H9–H(l) 2.33", "H10–H(l) 2.39", "H5–H(l) 2.59"], "structure_Å": "Al1 0.00 0.00 4.49; C2 0.56 -1.80 5.06; H3 0.37 -1.94 6.13; H4 1.64 -1.97 4.91; H5 0.02 -2.60 4.53; C6 1.08 1.58 4.97; H7 0.98 1.79 6.05; H8 2.16 1.43 4.77; H9 0.77 2.49 4.44; H10 -1.55 0.24 4.11; H(l) 1.12 3.87 2.60; H(l) -2.29 0.85 1.92; H(l) 1.32 -3.48 2.47"}, "notes": ["AlH(CH3)2* is bound differently on the clean face (Al to 2 Al and 1 Ta; C to 1 Al; H to 1 Al), so the two faces' values are of unlike states."], "doubts": ["Some of these results are doubtful; see the notes after them."], "notes_on_the_results": {"doubts": ["In rev-vdW-DF2 2 of 5 starts of AlH(CH3)2* didn't stay as they were. The lowest of those became AlH(CH3)* + CH3*, 0.90 eV above the given state, which may be short-lived."]}, "run_times": ["a search for a fragment's layers with the learned potential PET-MAD (172 atoms): 5,309 s on 16 vCPUs (AMD EPYC).", "anneals by molecular dynamics, and relaxations with a learned potential, and not DFT (132 atoms): 122 s on one shared H100.", "relaxations with a learned potential, and not DFT, 2 runs (132 to 142 atoms): 1 to 2 s each on one shared H100.", "rev-vdW-DF2 relaxation of a slab in our DFT code, 9 runs (132 to 142 atoms): 123 to 699 s each on 16 vCPUs (AMD EPYC, Intel Xeon).", "rev-vdW-DF2 single point on a slab in our DFT code, with a search for lower electronic states, 4 runs (132 to 142 atoms): 30 to 383 s each on 16 vCPUs (AMD EPYC, Intel Xeon).", "a search for a fragment's poses with the learned potential PET-MAD (94 atoms): 1,021 s on 16 vCPUs (Intel Xeon).", "a search for a fragment's poses among spectators with the learned potential PET-MAD (142 atoms): 1,206 s on 16 vCPUs (AMD EPYC).", "r²SCAN+rVV10 single point on a slab in our DFT code, with a search for lower electronic states, 2 runs (132 to 142 atoms): 161 to 265 s each on 16 vCPUs (AMD EPYC, Intel Xeon).", "optB88-vdW single point on a slab in our DFT code, with a search for lower electronic states, 2 runs (132 to 142 atoms): 70 to 91 s each on 16 vCPUs (AMD EPYC).", "RPBE single point on a slab in our DFT code, with a search for lower electronic states, 2 runs (132 to 142 atoms): 43 to 51 s each on 16 vCPUs (AMD EPYC).", "rev-vdW-DF2 force constants of an adsorbate by finite differences in our DFT code, 2 runs (142 atoms): 582 to 589 s each on 16 vCPUs (AMD EPYC).", "rev-vdW-DF2 relaxation with a molecule's height held in our DFT code, with the learned potential PET-MAD choosing the steps, 2 runs (142 atoms): 271 to 1,581 s each on 16 vCPUs (AMD EPYC, Intel Xeon)."]}